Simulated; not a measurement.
{"material": "amorphous Si₅₃Al₄₇ oxynitride with 25% N", "nominal_atomic_percent": {"Al": 18.3, "N": 15.27, "O": 45.8, "Si": 20.63}, "how_its_cells_were_made": "The learned potential PET-MAD-S 1.6 cooled 6 melts of about 101 atoms (starting temperature 3600 to 4300 K) at 80 to 94 K/ps, with its pressure corrected to DFT's, to 45% of their starting temperature, and then to 300 K in a few ps. VASP, in r²SCAN+rVV10 without spin, then relaxed each glass's atoms and volume at 0 K. Springs kept the hot anions from pairing. So fast a quench leaves more disorder than a real glass has, and the composition may really crystallise or unmix.", "cell": "Number 5 of 6. One cell's values scatter about the glass's.", "atoms_in_the_cell": {"Al": 19, "N": 15, "O": 46, "Si": 20}, "structure": {"method": "A learned potential's quench, last relaxed in r²SCAN+rVV10 by our DFT code.", "cubic_cell_side_angstrom": 10.595, "positions_angstrom": {"Al": [[10.36, 1.33, 6.09], [5.61, 6.75, 0.08], [1.7, 6.26, 6.53], [1.21, 10.15, 3.52], [9.75, 10.44, 8.77], [7.86, 2.97, 6.61], [9.03, 8.05, 9.88], [6.45, 9.56, 9.21], [1.88, 7.2, 3.5], [0.45, 7.86, 1.52], [0.6, 3.52, 7.44], [6.19, 4.62, 8.66], [8.03, 9.88, 6.37], [1.89, 0.42, 7.93], [6.3, 2.21, 1.8], [4.53, 9.8, 3.92], [6.93, 7.46, 7.62], [8.81, 4.97, 9.14], [1.56, 8.06, 9.17]], "N": [[7.68, 3.52, 8.39], [8.48, 6.76, 8.59], [2.15, 7.4, 5.23], [1.75, 1.1, 2.32], [3.49, 1.11, 8.48], [8.21, 9.73, 9.85], [8.13, 7.64, 3.48], [10.42, 8.51, 8.66], [6.83, 5.46, 10.2], [1.44, 4.46, 5.88], [3.07, 9.1, 9.21], [5.57, 7.79, 9.0], [10.56, 4.47, 8.88], [9.69, 3.11, 6.1], [7.48, 1.56, 0.44]], "O": [[3.53, 2.79, 6.55], [0.99, 1.76, 7.24], [5.25, 0.46, 4.85], [6.51, 3.91, 1.82], [6.05, 7.13, 1.73], [0.89, 2.5, 0.12], [1.68, 9.69, 6.83], [6.12, 5.88, 7.05], [4.15, 10.18, 2.29], [6.77, 9.4, 7.48], [0.85, 0.2, 9.44], [2.76, 0.49, 0.32], [0.74, 1.07, 4.61], [0.02, 6.47, 6.82], [4.16, 4.94, 5.36], [3.97, 6.24, 10.56], [2.23, 3.54, 8.65], [6.27, 5.96, 4.25], [2.83, 9.83, 4.55], [5.3, 10.48, 10.1], [2.6, 6.93, 8.05], [8.51, 8.1, 6.46], [9.43, 5.34, 4.53], [4.09, 8.58, 6.72], [0.29, 3.41, 3.56], [7.95, 9.99, 2.05], [4.81, 3.63, 8.71], [9.26, 1.54, 9.04], [1.62, 8.73, 2.51], [5.48, 8.39, 4.0], [7.73, 10.07, 4.6], [8.71, 3.84, 0.1], [10.1, 0.34, 0.92], [2.78, 6.26, 2.38], [10.11, 9.58, 3.64], [4.53, 2.06, 1.65], [7.44, 1.29, 6.09], [7.02, 1.73, 3.34], [1.54, 7.27, 0.21], [8.58, 5.49, 1.97], [1.84, 4.75, 0.47], [9.51, 7.9, 0.88], [6.61, 3.77, 5.7], [0.17, 6.72, 2.9], [9.55, 10.59, 6.93], [2.78, 2.89, 4.08]], "Si": [[3.02, 3.79, 5.42], [2.64, 6.1, 0.8], [2.67, 8.85, 5.88], [3.46, 0.91, 1.8], [6.4, 7.29, 3.3], [0.97, 0.94, 0.41], [7.54, 4.73, 0.98], [6.74, 0.91, 4.64], [3.99, 8.03, 8.27], [8.42, 0.15, 0.69], [1.16, 3.88, 9.91], [10.43, 4.16, 4.96], [3.62, 2.74, 8.17], [9.18, 6.31, 3.22], [3.78, 10.57, 9.66], [5.8, 5.13, 5.54], [8.57, 9.28, 3.36], [8.2, 2.49, 9.77], [9.63, 7.48, 7.5], [1.39, 2.21, 3.58]]}}, "density": {"method": "The volume that VASP's r²SCAN+rVV10 gave after the learned potential's quench.", "known_error": "It was 4% from the measured density (root mean square) in 45 oxide glasses and dense films.", "g_per_cm3": 2.82}, "thermal_conductivity": {"method": "Calculated by the harmonic theory of Allen and Feldman, in r²SCAN+rVV10 without spin, by our plane-wave PAW DFT code. That relaxed the cell's atoms again at its volume, to 0.003 eV/Å, and found its force constants by perturbation theory, at 500 eV and Γ. They were interpolated to 4×4×4 wavevectors, with the long-ranged forces of the Born charges. A mode's diffusivity sums its couplings to the others by the heat flux, and we gave that sum's delta function a Gaussian's standard deviation of 1.6 meV, which is four spacings of the lower half of the modes. The modes have Bose–Einstein statistics, and the structure is frozen at every temperature. Anharmonicity, the long free paths of sound waves, any electrons' heat and a film's interfaces are left out.", "known_error": "It usually reads low, and it failed its check on films. For about 55 bulk oxide glasses at room temperature, it gave a median 0.8 of the measured value, and 0.65 to 1.1 for eight in ten. About a quarter of those were measured as diffusivities, which we multiplied by our own heat capacities. For 19 oxide and nitride films the median was 0.8 too, but that range was 0.5 to 1.6, and it predicted the changes between one laboratory's films no better than assuming none. In–Zn and In–Ga–Zn oxides read 0.45 to 0.75, and no oxide of Hf or Zr could be checked. Other temperatures are nearly unchecked, and the cold values can be much lower still, as Si₃N₄'s was at 100 K.", "at_300_k_w_per_m_k": 1.12, "along_x_y_and_z_at_300_k_w_per_m_k": [1.12, 1.13, 1.12], "by_temperature_w_per_m_k": {"100 K": 0.467, "150 K": 0.71, "200 K": 0.89, "250 K": 1.02, "300 K": 1.12, "400 K": 1.26, "500 K": 1.34, "600 K": 1.39}}, "dielectric_response": {"method": "Perturbation theory in r²SCAN+rVV10 by our DFT code, on a shifted 2×2×2 mesh, with the ions' part from the harmonic modes at Γ. One soft mode can dominate that part in a cell.", "known_error": "These weren't themselves checked against measurements. In 356 oxide cells both constants were a median 2% above those of a method in VASP, whose static constant erred by about 25% against measured oxides. That one was 1.6 to 1.8 times too high for five of nine films with much La or Zr, and only 0.4 to 0.6 of the four highest measured constants, those of Nb₂O₅, SrTa₂O₆, LaLuO₃ and a bismuth borate.", "electronic_dielectric_constant": 2.87, "static_dielectric_constant": 6.54, "mean_born_charges_e": {"Al": 2.68, "N": -2.14, "O": -1.81, "Si": 3.23}}, "run_times": ["r²SCAN+rVV10 relaxation, perturbation theory with a field and Allen–Feldman sums in our DFT code (100 atoms): 371 s on 16 vCPUs (AMD EPYC)."]}